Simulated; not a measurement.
{"formula": "KMnF3", "space_group": "Pm-3m", "property": "the elastic constants, and the bulk, shear and Young's moduli", "method": {"name": "small strains, starting from the crystal as relaxed in vdW-DF3-opt2", "program": "VASP 6.6.1", "run_in": "vdW-DF3-opt2", "as_run": ["VASP strained the relaxed crystal, in vdW-DF3-opt2."], "in_general": "The cell is strained slightly along each independent direction, its atoms are relaxed, and the elastic constants are read from the stresses, in the ground state's own method and magnetic order. The moduli are Hill's means for a dense polycrystal at 0 K. They say how a perfect crystal gives at first, and nothing of when it yields or breaks. Our DFT code, VASP or ABINIT gives the forces and stresses, and our own scripts fit the constants to them. Outside our DFT code they also relax the atoms, and they correct VASP's stress for its cutoff."}, "notes": ["VASP strained the relaxed crystal, in vdW-DF3-opt2."], "structure": {"cell": {"a": 4.18}, "sites": [["K", "1a", 0, 0, 0], ["Mn", "1b", 0.5, 0.5, 0.5], ["F", "3c", 0, 0.5, 0.5]], "relaxed_in": "vdW-DF3-opt2", "starting_structure": "a measured one from the Crystallography Open Database"}, "values": {"bulk_modulus_in_GPa": 69, "shear_modulus_in_GPa": 29, "Young's_modulus_in_GPa": 77}, "notes_on_the_results": {"notes": ["Elastic constants in GPa (atoms relaxed under strains of about 1%): C₁₁ = 120, C₁₂ = 42.8, C₄₄ = 24.2.", "A polycrystal, by Hill's mean: bulk modulus 68.7 GPa, shear modulus 29.3 GPa, Young's modulus 76.9 GPa, Poisson's ratio 0.31."]}, "run_times": {"this_calculation": ["The learned potential PET-OMat, finite-difference Hessian to precondition DFT's relaxation, 3 runs (10 atoms): 1 s each on 4 vCPUs (AMD EPYC), summing to 3 s.", "VASP, vdW-DF3-opt2 relaxation in a fixed cell for the elastic constants, 3 runs (10 atoms, 5×5×5 k-mesh, spin-polarised, 1 step): 1.8 to 1.9 min each on 16 vCPUs, summing to 5.6 min.", "Together these used 90 vCPU-minutes."]}}